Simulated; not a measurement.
{"formula": "K3SmAs2S8", "space_group": "C2/c", "property": "band gap", "method": {"name": "HSE06, without phonons or spin–orbit coupling", "program": "our DFT code", "known_error": "In our tests on six semiconductors with 4f electrons in the core, HSE06's gap was narrower than the measured one, mostly an edge of absorption, by 0.35 eV on average and by up to 0.6."}, "notes": ["Real 4f levels can lie within the gap, and absorb light below it.", "Coordinates of k are in the reciprocal axes of the conventional cell.", "The remaining notes are on the crystal's structure and ground state.", "Sm is calculated as trivalent, with its 4f electrons held in the core, so their moment and levels are left out. Its PAW file is pslibrary's, regenerated with an added f projector that was set by agreement with VASP.", "Sm's empty 4f level may really lie below the conduction band, and narrow the gap."], "values": {"band_gap_eV": 2.76, "gap_type": "indirect", "valence_top_at": "zone-boundary point k = (0, 1, 0)", "conduction_bottom_at": "Γ", "least_direct_gap_eV": 2.9, "least_direct_gap_at": "zone-boundary point k = (0, 1, 0)"}, "measured": ["Measured: band gap 2.2 eV (UV/vis/NIR spectroscopy)."], "structure": {"cell": {"a": 10.365, "b": 18.595, "c": 8.753, "beta": 116.46}, "sites": [["K", "4a", 0, 0, 0], ["K", "4e", 0, 0.2362, 0.25], ["K", "4e", 0, 0.4957, 0.25], ["Sm", "4e", 0, 0.7435, 0.25], ["As", "8f", 0.219, 0.3785, 0.1047], ["S", "8f", 0.0118, 0.3576, 0.5161], ["S", "8f", 0.1833, 0.1755, 0.6488], ["S", "8f", 0.2005, 0.1714, 0.0618], ["S", "8f", 0.2456, 0.0085, 0.872]], "relaxed_in": "r²SCAN+rVV10", "starting_structure": "a measured one from the Crystallography Open Database"}, "ground_state": {"method": "r²SCAN+rVV10", "program": "our DFT code", "energy_above_hull_meV_per_atom": 0, "band_gap_eV": 2.0, "magnetic_order_without_4f_moments": "none"}, "run_times": {"this_property": ["Our DFT code, HSE06 single point with band energies (28 atoms, 12 k-points, bands at 3 k-points): 88 s on 32 vCPUs (AMD EPYC)."]}}